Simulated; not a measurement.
{"material": "amorphous SiO₂/largely crystalline HfO₂ with an oxide layer of 50% Ge and 50% Pm", "family": "dipole layers between amorphous silica and largely crystalline hafnia", "design": {"dopant": "Pm", "codopant": "Ge", "share": 50}, "added_cations_1e14_per_cm2": {"Ge": 3.63, "Pm": 3.63}, "method": "Learned potentials made this structure. NEP89 quenched the two films, and PET-MAD relaxed them, and then, with every mass set to 25 u, melted the middle of the stack at 5000 K, held it at 3200 K for 4.5 ps, cooled it to 1400 K in 9 ps and then to 100 K, and relaxed it. r²SCAN in our DFT code at 500 eV (PAW, Γ point, dipole correction) then relaxed it for up to 12 steps, towards 0.12 eV/Å. Atoms tagged 0 stayed where the potentials put them, and those tagged 2 moved as one body. The undoped stacks' and crystalline oxides' values were calculated beforehand in our DFT code, with the same PAW files. A threshold shift is the vacuum step of a blank, which is the same stack with a layer of HfO₂, less this stack's. The learned potential is poor for open 4f shells, so it melted La in place of Pm, and only the DFT relaxation tells the two apart. There Pm is trivalent, with its 4f electrons held in the core, so their levels are left out of the gap.", "check_against_measurements": "This method missed its check: for six elements, differences between mean shifts were 0.32 V off, where 0.25 was allowed and predicting no change gives 0.44. That supports a large change's direction, and not its size. The other quantities are unchecked. No measured shift was compared for Ge. No measured shift was compared for Pm.", "limits": "There is no silicon channel, gate metal or fixed charge, and the layer was put at the interface by hand. The potentials have no explicit long-range electrostatics. PET-MAD's energies favour large dipoles more than r²SCAN's do, so it probably exaggerates differences between layers. The slab's free faces can set its gap. The melt's height is fixed by an assumed volume for each oxide, which the added thickness mostly repeats.", "note": "This is one small glass. Its step scatters from glass to glass by 0.6 to 1.2 V, depending on the layer, so only the mean of many is a prediction. A state's shares are as our DFT code divides it among the atoms, and another division would give other shares.", "caution": "Some of these results are doubtful; see the notes after them.", "zero_of_the_shifts": "The blank only adds HfO₂ to HfO₂, which should shift nothing, yet its vacuum step lies 0.26 ± 0.05 V from that of the stack with no layer, for an unknown cause. So the zero of these shifts is unsure by about that much, and those from the blank were mostly more negative than the measured ones. This layer's mean shift is negative from the blank and positive from the stack with no layer, so the calculation doesn't show which way it moves a threshold.", "threshold_shift_of_all_cells_V": {"mean": -0.233, "standard_error": 0.072, "cells": 126, "mean_from_the_stack_with_no_layer": 0.036}, "r2SCAN": {"vacuum_step_hafnia_less_silica_eV": -1.36, "slab_gap_eV": 4.413, "highest_filled_state_shares": {"O": 0.95, "Si": 0.01, "Hf": 0.02, "Ge": 0.01, "Pm": 0.02}, "lowest_empty_state_shares": {"O": 0.5, "Si": 0.01, "Hf": 0.4, "Ge": 0.03, "Pm": 0.06}, "threshold_shift_V": -0.546, "largest_force_left_eV_per_angstrom": 0.105, "dopants": {"Ge": {"effective_coordination_number": 3.95, "oxygen_bond_angstrom": 1.753, "share_of_its_oxygens_on_Si": 0.47, "share_of_its_oxygens_on_Hf": 0.2}, "Pm": {"effective_coordination_number": 4.72, "oxygen_bond_angstrom": 2.335, "share_of_its_oxygens_on_Si": 0.22, "share_of_its_oxygens_on_Hf": 0.5}}, "Si_O_Si_bridges": 43, "oxygens_on_one_Si": 10, "O_O_bonds": 0}, "structure_from_the_learned_potentials": {"cell_angstrom": [10.5, 10.5, 30.0], "elements": "O O O O O Si O Si O O O O Si O Si O Si O Si O O O O Si O Si Si Si O Si O O O Si O Si Si O Si Si O O Si O O Si O Si O O O O O O O Si Si O O O O Si O O O O O O Si O O Si O Hf O O O O Hf Hf O O Hf O O Hf O O Hf O Hf O O O O O Hf O Hf O O O O O O O Hf O O O Hf Hf Hf O O Hf O Hf Hf O O O Hf Hf Hf O O O O O O Hf Hf Hf O O Hf O O O O O O Hf Ge O Ge O O O Pm O O Pm O Pm O Ge O Pm Ge O O O O O", "tags": "0001011101010110011000000001011011100000001011011100110001011111101111011222212112112211212122221211222212212112211212122211112221121112111112121111111111111111111111", "positions_angstrom": [[1.98, 3.914, 8.256], [7.871, 2.614, 8.374], [5.545, 5.747, 6.878], [5.484, 8.59, 10.85], [4.013, 0.08, 6.297], [0.923, 1.592, 12.367], [5.349, 5.55, 10.701], [1.463, 4.668, 11.779], [9.98, 6.447, 5.496], [1.504, 6.46, 17.082], [4.756, 4.007, 8.645], [8.667, 1.51, 10.645], [0.583, 4.335, 8.985], [7.34, 9.916, 9.773], [4.074, 8.828, 11.61], [0.914, 9.46, 9.235], [7.845, 2.907, 6.758], [1.014, 3.196, 12.157], [2.016, 0.007, 9.848], [8.814, 4.104, 6.237], [8.344, 1.584, 5.923], [6.611, 7.559, 8.555], [1.002, 4.284, 5.842], [5.262, 9.753, 6.914], [1.362, 9.98, 6.721], [8.335, 0.04, 6.445], [10.143, 5.045, 6.336], [7.734, 4.203, 14.276], [5.351, 8.254, 6.29], [8.286, 8.379, 13.208], [10.046, 1.277, 13.115], [2.798, 0.661, 8.549], [0.92, 5.702, 12.884], [7.81, 0.201, 11.111], [4.276, 9.482, 13.071], [9.176, 7.733, 6.134], [5.084, 4.227, 7.076], [10.095, 8.07, 7.431], [2.203, 3.553, 6.668], [0.196, 9.522, 7.786], [6.27, 3.27, 6.508], [4.989, 9.603, 8.501], [5.93, 2.3, 12.385], [9.394, 0.018, 7.7], [8.458, 9.613, 12.13], [5.798, 4.133, 10.026], [2.123, 1.965, 6.363], [4.199, 5.878, 11.82], [7.041, 5.566, 14.732], [7.504, 4.009, 10.203], [6.756, 10.362, 6.785], [8.835, 9.25, 5.516], [3.481, 7.324, 11.696], [4.738, 1.912, 13.391], [10.26, 2.956, 9.158], [2.582, 0.539, 6.95], [6.294, 7.138, 7.007], [3.106, 9.725, 10.722], [7.734, 7.048, 6.326], [4.814, 5.773, 13.308], [9.174, 7.106, 12.718], [10.005, 6.026, 13.581], [10.314, 6.497, 15.07], [3.063, 4.751, 11.673], [1.239, 0.985, 10.873], [10.331, 5.324, 7.938], [6.635, 0.874, 12.031], [0.801, 5.103, 10.366], [8.657, 2.831, 9.71], [7.861, 3.36, 15.702], [3.7, 4.014, 6.259], [6.13, 8.88, 9.416], [5.791, 4.973, 17.35], [1.813, 7.283, 22.976], [5.311, 0.6, 24.504], [0.063, 0.913, 22.678], [5.31, 3.407, 24.442], [0.142, 2.304, 18.777], [8.814, 2.033, 22.972], [5.105, 1.057, 19.379], [1.832, 10.093, 20.622], [1.811, 0.6, 24.499], [3.509, 3.77, 20.364], [0.224, 10.294, 18.702], [5.314, 8.66, 24.45], [5.314, 7.284, 22.981], [1.812, 7.58, 20.75], [5.161, 7.537, 15.61], [3.564, 9.949, 24.076], [0.851, 10.213, 15.539], [0.065, 9.951, 24.074], [6.533, 8.004, 18.57], [3.562, 0.914, 22.684], [8.813, 5.848, 24.502], [5.308, 5.846, 24.504], [7.067, 8.692, 22.499], [1.81, 1.022, 19.192], [0.063, 6.166, 22.682], [8.88, 1.048, 18.751], [5.298, 7.513, 20.826], [1.811, 5.847, 24.497], [3.562, 6.167, 22.682], [1.809, 3.407, 24.437], [7.062, 6.168, 22.689], [10.457, 7.66, 18.84], [3.556, 3.437, 22.487], [0.06, 4.696, 24.066], [3.578, 10.302, 18.725], [0.062, 8.687, 22.496], [1.815, 4.814, 20.658], [0.127, 3.592, 20.386], [3.559, 4.697, 24.068], [5.312, 2.033, 22.975], [8.766, 2.292, 20.76], [1.459, 2.51, 15.868], [7.064, 9.95, 24.08], [5.479, 2.332, 20.822], [1.812, 2.032, 22.968], [6.958, 8.917, 20.312], [1.816, 8.658, 24.445], [8.811, 3.408, 24.44], [0.058, 3.438, 22.483], [1.908, 6.317, 19.036], [5.258, 6.183, 18.997], [0.015, 9.01, 20.341], [8.701, 10.056, 20.188], [7.061, 3.441, 22.489], [7.063, 0.918, 22.69], [8.814, 8.659, 24.454], [1.777, 2.242, 20.834], [3.482, 5.096, 18.78], [7.061, 4.698, 24.073], [7.187, 3.826, 20.463], [3.539, 8.857, 20.37], [8.728, 7.607, 20.78], [8.818, 0.601, 24.501], [9.06, 6.172, 19.261], [7.575, 3.023, 18.504], [5.259, 4.767, 20.533], [0.214, 5.0, 18.836], [7.177, 5.598, 19.421], [3.571, 8.69, 22.494], [3.639, 7.622, 18.767], [8.814, 7.286, 22.982], [5.868, 6.775, 14.262], [8.838, 0.422, 16.915], [4.68, 0.323, 14.124], [6.162, 0.024, 15.005], [8.772, 8.92, 14.649], [7.011, 3.223, 13.204], [0.462, 4.573, 16.416], [9.025, 4.818, 20.756], [3.508, 2.319, 18.921], [5.364, 9.274, 16.902], [3.563, 0.372, 15.507], [8.556, 0.785, 14.742], [9.22, 4.567, 13.727], [1.9, 1.022, 15.114], [8.715, 5.441, 17.291], [10.46, 8.436, 16.434], [7.364, 4.299, 17.224], [6.732, 0.319, 18.597], [6.734, 7.904, 13.243], [2.126, 1.099, 13.362], [5.335, 2.944, 11.039], [5.253, 10.058, 20.696]]}, "structure_after_r2SCAN": {"cell_angstrom": [10.5, 10.5, 30.0], "elements": "O O O O O Si O Si O O O O Si O Si O Si O Si O O O O Si O Si Si Si O Si O O O Si O Si Si O Si Si O O Si O O Si O Si O O O O O O O Si Si O O O O Si O O O O O O Si O O Si O Hf O O O O Hf Hf O O Hf O O Hf O O Hf O Hf O O O O O Hf O Hf O O O O O O O Hf O O O Hf Hf Hf O O Hf O Hf Hf O O O Hf Hf Hf O O O O O O Hf Hf Hf O O Hf O O O O O O Hf Ge O Ge O O O Pm O O Pm O Pm O Ge O Pm Ge O O O O O", "tags": "0001011101010110011000000001011011100000001011011100110001011111101111011222212112112211212122221211222212212112211212122211112221121112111112121111111111111111111111", "positions_angstrom": [[1.98, 3.914, 8.256], [7.871, 2.614, 8.374], [5.545, 5.747, 6.878], [5.527, 8.579, 10.847], [4.013, 0.08, 6.297], [0.977, 1.51, 12.406], [5.412, 5.487, 10.696], [1.539, 4.577, 11.772], [9.98, 6.447, 5.496], [1.691, 6.319, 16.854], [4.756, 4.007, 8.645], [8.702, 1.464, 10.617], [0.583, 4.335, 8.985], [7.381, 9.884, 9.713], [4.103, 8.767, 11.592], [0.914, 9.46, 9.235], [7.845, 2.907, 6.758], [1.1, 3.112, 12.177], [2.041, -0.026, 9.853], [8.814, 4.104, 6.237], [8.344, 1.584, 5.923], [6.611, 7.559, 8.555], [1.002, 4.284, 5.842], [5.262, 9.753, 6.914], [1.362, 9.98, 6.721], [8.335, 0.04, 6.445], [10.143, 5.045, 6.336], [7.84, 4.046, 14.095], [5.351, 8.254, 6.29], [8.421, 8.273, 13.126], [10.096, 1.204, 13.148], [2.798, 0.661, 8.549], [1.046, 5.606, 12.912], [7.879, 0.128, 11.06], [4.315, 9.398, 13.064], [9.176, 7.733, 6.134], [5.084, 4.227, 7.076], [10.095, 8.07, 7.431], [2.203, 3.553, 6.668], [0.196, 9.522, 7.786], [6.27, 3.27, 6.508], [4.989, 9.603, 8.501], [5.985, 2.19, 12.285], [9.394, 0.018, 7.7], [8.536, 9.522, 12.054], [5.827, 4.075, 10.006], [2.123, 1.965, 6.363], [4.253, 5.809, 11.796], [7.175, 5.397, 14.614], [7.533, 3.978, 10.212], [6.756, 10.362, 6.785], [8.835, 9.25, 5.516], [3.537, 7.253, 11.666], [4.858, 1.816, 13.367], [10.26, 2.956, 9.158], [2.582, 0.539, 6.95], [6.294, 7.138, 7.007], [3.128, 9.652, 10.696], [7.734, 7.048, 6.326], [4.878, 5.686, 13.274], [9.304, 7.006, 12.608], [10.081, 5.919, 13.513], [10.29, 6.367, 15.024], [3.132, 4.669, 11.627], [1.276, 0.926, 10.901], [10.331, 5.324, 7.938], [6.682, 0.748, 11.985], [0.826, 5.05, 10.392], [8.671, 2.806, 9.708], [7.914, 3.083, 15.451], [3.7, 4.014, 6.259], [6.14, 8.877, 9.404], [5.93, 4.697, 17.116], [1.967, 7.01, 22.742], [5.464, 0.327, 24.27], [0.216, 0.64, 22.443], [5.464, 3.134, 24.208], [0.285, 2.023, 18.596], [8.968, 1.76, 22.737], [5.287, 0.8, 19.175], [2.0, 9.83, 20.377], [1.964, 0.327, 24.265], [3.669, 3.508, 20.129], [0.354, 10.019, 18.505], [5.468, 8.387, 24.216], [5.468, 7.011, 22.746], [1.947, 7.32, 20.493], [5.285, 7.324, 15.575], [3.718, 9.676, 23.841], [1.242, 9.999, 15.655], [0.218, 9.678, 23.839], [6.639, 7.761, 18.333], [3.716, 0.642, 22.45], [8.967, 5.575, 24.267], [5.462, 5.574, 24.269], [7.221, 8.419, 22.264], [1.966, 0.748, 18.952], [0.216, 5.894, 22.448], [9.045, 0.784, 18.582], [5.456, 7.253, 20.597], [1.965, 5.574, 24.263], [3.716, 5.894, 22.447], [1.963, 3.134, 24.202], [7.216, 5.895, 22.454], [10.527, 7.429, 18.557], [3.71, 3.164, 22.252], [0.214, 4.423, 23.832], [3.78, 10.023, 18.497], [0.216, 8.414, 22.261], [1.978, 4.555, 20.437], [0.31, 3.339, 20.154], [3.713, 4.424, 23.834], [5.465, 1.76, 22.74], [8.9, 2.026, 20.528], [1.583, 2.414, 15.844], [7.218, 9.677, 23.846], [5.635, 2.086, 20.605], [1.965, 1.759, 22.734], [7.101, 8.649, 20.078], [1.97, 8.385, 24.211], [8.965, 3.136, 24.206], [0.212, 3.165, 22.249], [2.095, 6.076, 18.779], [5.419, 5.921, 18.734], [0.158, 8.728, 20.108], [8.846, 9.779, 19.996], [7.215, 3.168, 22.254], [7.217, 0.645, 22.456], [8.968, 8.386, 24.219], [1.941, 1.974, 20.599], [3.633, 4.829, 18.541], [7.215, 4.425, 23.838], [7.329, 3.575, 20.241], [3.704, 8.598, 20.148], [8.884, 7.321, 20.548], [8.971, 0.328, 24.267], [9.215, 5.891, 19.012], [7.632, 2.707, 18.296], [5.412, 4.519, 20.287], [0.415, 4.75, 18.574], [7.333, 5.335, 19.172], [3.725, 8.418, 22.26], [3.818, 7.378, 18.538], [8.968, 7.013, 22.747], [5.999, 6.626, 14.206], [9.035, 0.289, 16.714], [4.815, 0.222, 14.092], [6.284, -0.172, 14.958], [8.977, 8.835, 14.538], [7.106, 3.141, 12.984], [0.599, 4.477, 16.232], [9.193, 4.543, 20.495], [3.671, 2.039, 18.71], [5.394, 9.068, 16.809], [3.766, 0.354, 15.503], [8.526, 0.609, 14.639], [9.327, 4.441, 13.576], [2.064, 0.918, 15.133], [8.886, 5.02, 17.09], [10.612, 8.309, 16.289], [7.476, 3.969, 17.006], [6.872, -0.014, 18.38], [6.875, 7.785, 13.221], [2.191, 0.988, 13.372], [5.364, 2.822, 10.945], [5.408, 9.813, 20.498]]}, "notes_on_the_results": {"known_limit": "Where our DFT code holds a lanthanide's 4f shell in the core, it uses pslibrary's PAW files with an added f projector. That projector was set by agreement with VASP, so a repeat in VASP isn't wholly independent. "}, "run_times": ["melt and quench of 2 cells with the learned potential PET-MAD, 64 runs (166 atoms): 2,229 to 7,440 s each on 4 vCPUs (AMD EPYC, Intel Xeon).", "r²SCAN relaxation in our DFT code, 127 runs (166 atoms): 146 to 2,264 s each on 16 vCPUs (AMD EPYC, Intel Xeon).", "HSE06 single point in our DFT code, 4 runs (166 atoms): 524 to 1,050 s each on 16 vCPUs (AMD EPYC, Intel Xeon)."]}